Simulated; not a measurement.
{"formula": "Na2SrMg(PO4)2", "space_group": "C2/c", "property": "elastic stiffness", "method": {"name": "r²SCAN, from the stresses under strains of about 1% with the atoms relaxed, at 0 K", "program": "dft", "known_error": "In our tests of r²SCAN on semiconductors and insulators without moments, the bulk modulus was typically 6% from the measured one (167 crystals), and the shear modulus 4%, mostly too high (57)."}, "notes": ["The constants are the independent ones, in Voigt's notation, with x along a and y in the plane of a and b.", "The first three moduli are a polycrystal's, as Hill's means of Reuss's and Voigt's bounds, and they give the sound speeds and the Debye temperature. The hydrostatic bulk modulus is a single crystal's, in the limit of zero pressure. The minimum conductivity is Cahill's estimate of what vibrations alone would carry in the same solid fully disordered, at high temperature, and isn't the crystal's.", "An elastically stable crystal can still have unstable vibrations.", "The remaining notes are on the crystal's structure and ground state.", "The gap in r²SCAN is typically 20 to 30% too narrow, by our tests."], "structure": {"cell": {"a": 9.068, "b": 5.297, "c": 13.475, "beta": 89.94}, "sites": [["Na", "8f", 0.1674, 0.4767, 0.4111], ["Sr", "4e", 0, 0.9408, 0.25], ["Mg", "4a", 0, 0, 0], ["P", "8f", 0.1672, 0.4798, 0.1328], ["O", "8f", 0.0711, 0.2464, 0.1093], ["O", "8f", 0.1012, 0.2878, 0.5788], ["O", "8f", 0.1726, 0.4674, 0.7437], ["O", "8f", 0.1764, 0.065, 0.909]], "relaxed_in": "r²SCAN", "starting_structure": "a calculated one from the Open Quantum Materials Database"}, "values": {"bulk_modulus_GPa": 90.1, "shear_modulus_GPa": 56.8, "young_modulus_GPa": 141, "poisson_ratio": 0.24, "elastically_stable": true, "elastic_constants_GPa": {"C11": 155, "C12": 69.5, "C13": 40.3, "C22": 187, "C23": 52.0, "C33": 155, "C44": 57.4, "C55": 54.4, "C66": 62.5, "C15": -7.9, "C25": 1.2, "C35": -5.9, "C46": 1.0}, "density_g_per_cm3": 3.57, "hydrostatic_bulk_modulus_GPa": 88.9, "bulk_modulus_bounds_GPa": [88.9, 91.2], "shear_modulus_bounds_GPa": [56.4, 57.2], "universal_anisotropy_index": 0.1, "bulk_over_shear_modulus": 1.59, "young_moduli_along_x_y_z_GPa": [125, 147, 137], "linear_compressibilities_along_x_y_z_per_TPa": [4.18, 2.52, 4.55], "longitudinal_sound_speed_km_per_s": 6.82, "transverse_sound_speed_km_per_s": 3.99, "mean_sound_speed_km_per_s": 4.42, "debye_temperature_K": 583, "minimum_lattice_thermal_conductivity_W_per_m_K": 1.6}, "ground_state": {"method": "r²SCAN", "program": "dft", "energy_above_hull_meV_per_atom": 0, "magnetic_order": "none"}, "run_times": {"this_property": ["r²SCAN relaxation in a fixed cell for the elastic constants, 9 runs (28 atoms, 72 k-points): from 14 s (2 steps) to 39 s (6 steps) on 16 vCPUs (AMD EPYC), summing to 3.4 min."]}}